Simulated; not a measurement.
{"formula": "Na5(CN2)3", "space_group": "Im-3m", "property": "a calculation that gave no result", "of": {"calculation": "magnetocrystalline anisotropy", "settings": {"functional": "r2SCAN", "self-consistent": false}}, "method": {"name": "magnetocrystalline anisotropy, for the crystal as relaxed in r²SCAN", "program": "dft"}, "notes": ["The remaining notes are on the crystal's structure and ground state.", "Without a U, r²SCAN can turn an insulating salt or complex with moments into a metal."], "caution": "The crystal's structure or ground state is in some doubt; see the notes after the results.", "structure": {"cell": {"a": 7.163}, "sites": [["Na", "2a", 0, 0, 0], ["Na", "8c", 0.25, 0.25, 0.25], ["C", "6b", 0, 0.5, 0.5], ["N", "12e", 0.3285, 0, 0]], "relaxed_in": "r²SCAN", "starting_structure": "a calculated one from the Materials Project"}, "ground_state": {"method": "r²SCAN", "program": "dft", "energy_above_hull_meV_per_atom": 70, "magnetic_order": "ferromagnetic", "kind_of_order_is_decided_in_this_method": false}, "notes_on_the_results": {"notes": ["No orbital moments are given, since the spins' response to spin–orbit coupling could not be solved. By its cubic symmetry the crystal has no anisotropy of second order.", "The remaining notes are on the crystal's structure and ground state.", "The magnetic order is undecided, since no order with opposed spins was tried. DFT often gives a metal weak moments that the real one lacks, so this one's may not be real."]}, "run_times": {"this_calculation": ["r²SCAN single point with force-theorem magnetic anisotropy, stopped by an error (14 atoms, 6×6×6 k-mesh, spin-polarised): 14 s on 16 vCPUs (AMD EPYC)."]}}